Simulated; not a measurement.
{"formula": "Sr2CaAg", "space_group": "Pnma", "property": "electric field gradients and quadrupole couplings", "method": {"name": "r²SCAN", "program": "dft", "known_error": "In our tests on 74 crystals, 83 quadrupole couplings of various elements lay typically 10% from the measured ones, and within 25% four times in five, though small ones can be far off."}, "notes": ["The gradients are for atoms at rest. Vzz is the tensor's principal value of largest size. A coupling is the size of eQVzz/h, for the isotope's tabulated quadrupole moment Q (Stone, IAEA, INDC(NDS)-0833, 2021)."], "caution": "Some of these results are doubtful; see the notes after them.", "values": {"sites": {"Sr": {"Vzz_1e21_V_per_m2": 1.91, "asymmetry": 0.78, "isotope": "87Sr", "quadrupole_coupling_size_MHz": 14.1, "highest_NQR_line_MHz": 2.23}, "Ca": {"Vzz_1e21_V_per_m2": -1.75, "asymmetry": 0.25, "Vzz_axis": "at 21° to its shortest bond (to Ag)", "isotope": "43Ca", "quadrupole_coupling_size_MHz": 1.72, "highest_NQR_line_MHz": 0.367}, "Ag": {"Vzz_1e21_V_per_m2": -3.72, "asymmetry": 0.92}}}, "structure": {"cell": {"a": 8.168, "b": 10.715, "c": 7.356}, "sites": [["Sr", "8d", 0.1783, 0.0658, 0.1682], ["Ca", "4c", 0.0405, 0.25, 0.6543], ["Ag", "4c", 0.3757, 0.25, 0.4689]], "relaxed_in": "r²SCAN", "starting_structure": "a calculated one from the Alexandria database"}, "ground_state": {"method": "r²SCAN", "program": "dft", "energy_above_hull_meV_per_atom": 13, "magnetic_order": "none"}, "notes_on_the_results": {"notes": ["At Sr and Ag, a coarser mesh of k-points may change the gradient by up to a quarter, or by 0.04 × 10²¹ V/m² where it is small.", "Where the asymmetry is near 1, Vzz's sign and axis say little."]}, "run_times": {"this_property": ["r²SCAN single point with electric field gradients, 2 runs (16 atoms): 16 s (144 k-points) and 28 s (320 k-points) on 16 vCPUs (AMD EPYC)."]}}